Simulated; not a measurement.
{"formula": "BiAl2Te4", "space_group": "I4/m", "property": "orbital make-up of the electronic states", "method": {"name": "r²SCAN+rVV10, with Löwdin's projections of the states", "program": "our DFT code", "known_error": "In our tests on 61 crystals, our DFT code and VASP agreed within 0.05 eV on a centre and 1 point on a share nine times in ten, but another choice of orbitals often changes a share by 10 to 60% of itself, and typically moves a centre by 0.1 eV, or by 0.3 for an early metal's d and 0.7 for a metal's p."}, "notes": ["Our DFT code projects the states on free atoms' orbitals, made orthogonal by Löwdin's method, and our own script averages over energy, so counts and shares are approximate.", "A shell's centre is the mean energy of the middle 80% of its filled states, over all its element's atoms, and its marks are the means around their 10% and 90% points. Its count includes its share of the bonds, so a formally empty shell has one too.", "Energies are from the valence-band top, and states are counted down to −17 eV. A shell may have gaps between its marks, so its centre is a mean and needn't be a level. Weight in a distant band can pull a mark far out, and the centre too.", "The shares of the highest filled and the lowest empty state are means over any states that are degenerate with them. Those within 0.3 eV can differ, since a flatter band nearby can outweigh that state.", "The rest of the states lies in shells that aren't named, such as most elements' outer s, or in no orbital, as between the atoms.", "These states are calculated without spin–orbit coupling, which would split Bi 6p and Te 5p, and could mix or swap the make-up of the band edges.", "The remaining notes are on the crystal's structure and ground state.", "The ground state's two gaps alone don't show whether spin–orbit coupling has inverted the bands.", "Without spin–orbit coupling, the gap in r²SCAN+rVV10 of a compound of Pb, Bi or Po can be far wider than the real one, as it is in PbTe and Bi₂Te₃.", "With spin–orbit coupling a gap in r²SCAN+rVV10 is usually too narrow, unless the bands are inverted, so it needn't be nearer the real one than the gap without.", "r²SCAN+rVV10 can choose the wrong magnetic order, or give one to a crystal that really has none."], "caution": "The crystal's structure or ground state is in some doubt; see the notes after the results.", "values": {"filled_shells": {"Bi 6s": {"electrons_per_atom": 2.0, "centre_eV": -10.22, "lower_mark_eV": -11.9, "upper_mark_eV": -5.9}, "Bi 6p": {"electrons_per_atom": 2.6, "centre_eV": -2.06, "lower_mark_eV": -5.9, "upper_mark_eV": -0.2}, "Al 3p": {"electrons_per_atom": 1.8, "centre_eV": null, "lower_mark_eV": null, "upper_mark_eV": -1.2}, "Te 5s": {"electrons_per_atom": 1.7, "centre_eV": -10.55, "lower_mark_eV": -11.7, "upper_mark_eV": -5.9}, "Te 5p": {"electrons_per_atom": 4.4, "centre_eV": -2.11, "lower_mark_eV": -4.6, "upper_mark_eV": -0.5}}, "shares_within_0.3_eV_of_the_valence_band_top_percent": {"Te 5p": 61, "Bi 6p": 30, "Al 3p": 3, "Bi 6s": 3, "the rest": 3}, "shares_within_0.3_eV_of_the_conduction_band_bottom_percent": {"Bi 6p": 80, "Te 5p": 7, "Al 3p": 4, "Te 5s": 1, "the rest": 7}, "shares_of_the_highest_filled_state_percent": {"Te 5p": 72, "Bi 6p": 19, "Bi 6s": 4, "Al 3p": 2, "the rest": 2}, "shares_of_the_lowest_empty_state_percent": {"Bi 6p": 71, "Te 5p": 7, "Al 3p": 4, "Te 5s": 2, "the rest": 16}}, "structure": {"cell": {"a": 8.258, "c": 6.788}, "sites": [["Bi", "2a", 0, 0, 0], ["Al", "4d", 0, 0.5, 0.25], ["Te", "8h", 0.1828, 0.3371, 0]], "relaxed_in": "r²SCAN+rVV10", "starting_structure": "a calculated one from the Alexandria database"}, "ground_state": {"method": "r²SCAN+rVV10", "program": "our DFT code", "energy_above_hull_meV_per_atom": 85, "magnetic_order": "antiferromagnetic"}, "notes_on_the_results": {"notes": ["Part of Al 3p lies far down, among the s bands, which pull its lower mark down to −11.1 eV, and can pull its centre too, which comes out at −4.80 eV, so neither is given as a value.", "The remaining notes are on the crystal's structure and ground state.", "The crystal lies 85 meV per atom above another structure of this formula, one built by analogy with a form of BiAl₂Se₄, in space group P4/nnc.", "A non-collinear magnetic order, of which none was calculated, is likely to be lower."]}, "run_times": {"this_property": ["Our DFT code, r²SCAN+rVV10 single point with density of states (14 atoms, 75 k-points, 486-point k-mesh for the density of states, spin-polarised): 1.7 min on 16 vCPUs (Intel Xeon)."]}}